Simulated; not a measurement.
{"formula": "KGa", "space_group": "Pnma", "property": "Seebeck coefficient against doping and temperature", "of": {"carriers": "holes"}, "method": {"name": "Boltzmann equation at a constant relaxation time, on r²SCAN's bands with spin–orbit coupling", "program": "The DFT code and BoltzTraP2 26.3.1", "known_error": "In our tests on six undoped semimetals at 300 K, it had the wrong sign in four, and missed the measured coefficients by 9 to 177 μV/K. In later tests with the DFT code on ScAs and WSi₂, whose bands overlap by over 1 eV, it had the right signs, and missed their small coefficients by up to 7 μV/K. Our only test on a doped crystal whose bands overlap by over 0.1 eV in r²SCAN was Cu₃SbSe₄, which is really a semiconductor, and there it missed measured coefficients by up to 340 μV/K."}, "notes": ["BoltzTraP2 interpolated the bands from 633 k-points that symmetry leaves distinct, and misses further points near the edges by about 14 meV.", "Each mass is that of one parabolic band with as many holes and the same conductivity or Seebeck coefficient. Those are of the holes alone, and count the undoped crystal's own among them.", "While one sign of carrier conducts, the coefficient depends on how the relaxation time changes with energy, and not on its length. The second set of values has scattering in proportion to the density of states, which in doped crystals missed measurements by more, nearly always falling short, and sometimes had the wrong sign. Among undoped semimetals it had the measured sign in CoSi, NbP, NbAs, TaAs and ScAs, but on r²SCAN's bands not in Fe₂VAl.", "Doping only moves the Fermi level in the static crystal's bands, which is crude at 10²¹ per cm³. Phonon drag and polarons are left out, and whether the crystal can be so doped or so heated isn't calculated."], "caution": "Some of these results are doubtful; see the notes after them.", "structure": {"cell": {"a": 10.044, "b": 4.47, "c": 6.397}, "sites": [["K", "4c", 0.1744, 0.25, 0.0655], ["Ga", "4c", 0.0184, 0.25, 0.5624]], "relaxed_in": "r²SCAN", "starting_structure": "a calculated one from the Materials Project"}, "values": {"seebeck_coefficient_microvolt_per_K": null}, "ground_state": {"method": "r²SCAN", "program": "dft", "energy_above_hull_meV_per_atom": 74, "magnetic_order": "none"}, "notes_on_the_results": {"notes": ["The interpolation misses further points near the edges by about 14 meV, which is more than our check allows. So the figures are only a guide, and aren't counted as this crystal's values.", "The undoped crystal's own electrons and holes change the coefficient by 10 μV/K or more up to 10²⁰ per cm³ at 300 K, up to 10²¹ at 600 K and up to 10²¹ at 900 K, and the second set's often at heavier doping and lower temperature too. Those values, of which some even have their sign reversed, hang on the overlap, and on giving electrons and holes the same relaxation time. r²SCAN can close a real gap.", "The bands have an overlap of 0.18 eV, against an overlap of 0.17 eV without spin–orbit coupling. A narrow gap or an overlap can change much with the method, and these results with it.", "Within 0.3 eV of their top, the valence bands have maxima at a point near k = (0, 0.43, 0.1) (2 valleys), at a point near k = (0.14, 0.49, 0) (2 valleys, 0.08 eV lower) and at a point near k = (0.33, 0.46, 0) (4 valleys, 0.09 eV lower). Here k is in the reciprocal axes of the conventional cell. Valleys with a barrier of under 15 meV between them count as one.", "If the real crystal has a gap, even HSE06 may leave it too narrow or closed, since the structure was relaxed without one, which can move the bonds that set it.", "The undoped values hang on the overlap, and the coefficient above all on the assumption that electrons and holes have the same relaxation time.", "The values without an axis are for grains of all orientations side by side. It can conduct under 5% as well along c as it does at best, so the coefficient there is of little use, and a few carriers of the other sign can set it.", "The highest power factor is sought among the dopings of 10¹⁷ to 10²¹ per cm³ that give the coefficient the carriers' own sign, and leave the Fermi level within 0.5 eV of the overlap. At 600 and 900 K it is still rising at one of those limits. At 300, 600 and 900 K its coefficient is under 100 μV/K in size, so the carriers' own conduction of heat would leave a poor thermoelectric.", "The remaining notes are on the crystal's structure and ground state.", "Another structure of this formula, one built by analogy with a form of KTl, in space group Cmce, lies 42 meV per atom below the crystal."]}, "run_times": {"this_property": ["r²SCAN+SOC single point with band energies, 4 runs (8 atoms, 180 k-points): from 15 s (bands at 36 k-points) to 56 s (bands at 248 k-points) on 16 vCPUs, summing to 2.2 min.", "BoltzTraP2, band interpolation and Boltzmann transport (8 atoms, 8 bands, 633 irreducible k-points): 17 s on 4 vCPUs (AMD EPYC).", "BoltzTraP2, band interpolation and search for valleys (8 atoms, 8 bands, 633 irreducible k-points): 17 s on 4 vCPUs (AMD EPYC).", "Together these used 38 vCPU-minutes."]}}